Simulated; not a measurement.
{"formula": "BaAg4Se3", "space_group": "Cmcm", "property": "refractive index and optical absorption", "method": {"name": "r²SCAN by independent particles, moved to HSE06's gap, without excitons, local fields, phonons or spin–orbit coupling", "program": "dft", "known_error": "In our tests on 54 crystals with direct gaps over 1.2 eV, it missed the refractive index measured below the gap by 3% on average, while Abbe numbers were about a quarter too high, and absorption near the edge was often only half the measured."}, "notes": ["The onsets share the error of HSE06's gap. In our tests on 80 compounds of Cu or Ag, HSE06 missed the measured gap by 0.35 eV on average, and was usually too narrow.", "The remaining notes are on the crystal's structure and ground state.", "r²SCAN puts Cu's and Ag's filled d levels too high, so such a compound's gap is typically 0.6 to 1.1 eV too narrow, and can close."], "caution": "Some of these results are doubtful; see the notes after them.", "values": {"refractive_index_at_long_wavelengths": 3.0, "electronic_permittivity": 8.99, "refractive_index_at_589_nm": 3.28, "refractive_index_at_589_nm_by_polarisation": {"along a": 3.27, "along b": 3.39, "along c": 3.19}, "birefringence_at_long_wavelengths": 0.163, "birefringence_at_589_nm": 0.202, "abbe_number": null, "onset_of_direct_absorption_at_1_per_μm_eV": 0.88, "onset_above_band_gap_eV": 0.07, "onset_of_direct_absorption_at_10_per_μm_eV": 2.19, "direct_absorption_at_589_nm_per_μm": 8.6, "efficiency_of_an_ideal_solar_cell_0.5_μm_thick_by_direct_absorption_percent": 24.1}, "structure": {"cell": {"a": 4.488, "b": 15.261, "c": 11.316}, "sites": [["Ag", "8f", 0, -0.0016, 0.1264], ["Ag", "8f", 0, 0.4035, 0.01], ["Ba", "4c", 0, 0.754, 0.25], ["Se", "4c", 0, 0.4244, 0.25], ["Se", "8f", 0, 0.1638, 0.0625]], "relaxed_in": "r²SCAN", "starting_structure": "a calculated one, made by putting other elements into a structure from the Materials Project or the Crystallography Open Database and relaxing it with the learned potential PET-OMat"}, "ground_state": {"method": "r²SCAN", "program": "dft", "energy_above_hull_meV_per_atom": 13, "magnetic_order": "none"}, "notes_on_the_results": {"notes": ["Every transition is moved up by 0.37 eV, which makes the least direct gap 0.81 eV, as in HSE06. That is also its band gap.", "The transition across r²SCAN's least direct gap, at Γ, is allowed: its Kane energy 2|p|²/m is 1.11 eV, as a mean over polarisations (3.3 along a, 0.00 along b and 0.00 along c).", "Some polarisation reaches 1 per μm at 0.82 eV, and at 1.47 eV all of them do, a spread of 0.66 eV. By axis, it is first reached at 0.82 eV along a, 1.47 eV along b and 1.09 eV along c.", "Up to 8 eV, the mean ε₂, smoothed by 0.1 eV, has peaks of 8.1 at 2.8 eV and 10 at 4.4 eV.", "Light of 589 nm lies above the direct gap, so the index there is the real part of a complex one, which we haven't tested and which can change fast with the wavelength. The mean index rises by 0.3322 from 656 to 486 nm, for an Abbe number of 6.9, which doesn't count, since the crystal absorbs at or near those wavelengths.", "Sunlight (AM1.5G) offers 53.9 mA/cm² above the band gap of 0.81 eV, of which a film 500 nm thick on a mirror, with no reflection at its front, absorbs 49.9. With only the radiative loss of a perfect absorber with that gap, a film's efficiency would be 24.1%."]}, "run_times": {"this_property": ["HSE06 single point (16 atoms, 48 k-points): 29 s on 32 vCPUs (AMD EPYC).", "HSE06 single point (16 atoms, 48 k-points): 89 s on 32 vCPUs (AMD EPYC).", "r²SCAN single point with independent-particle optics, 2 runs (16 atoms, 96 k-points): 65 s (1 k-point for the optics, 31 empty bands) and 20 min (82 empty bands, k·p interpolation between the k-points) on 4 vCPUs (AMD EPYC).", "Together these used 2.4 vCPU-hours."]}}